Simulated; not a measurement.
{"formula": "CrN", "space_group": "P-6m2", "property": "thermal expansion", "method": {"name": "harmonic phonons by finite displacements in r²SCAN", "program": "Our DFT code for the forces and phonopy 4.13 for the interpolation, with our own scripts for the force constants and sums", "known_error": "In our tests of r²SCAN, 11 of 136 crystals with a measured structure had an imaginary mode, and in 7 crystals whose lowest mode was at 20i to 73i cm⁻¹, VASP's lay within 9 cm⁻¹ of it."}, "notes": ["The electrons are smeared by 0.15 eV, which weakens any anomaly that comes from the Fermi surface.", "The modes are counted in a larger cell than the crystal's primitive one, and each wave holds several of the crystal's own. So Γ, the zone's boundary and a wave that doubles the cell are here the larger cell's, and no frequency counts as the crystal's value at one of those.", "The k-points can move a metal's low modes far: in our tests a denser mesh raised one by half in one metal, and made a large imaginary one real in another.", "Wavevectors q are in the reciprocal axes of the conventional cell.", "The remaining notes are on the crystal's structure and ground state.", "r²SCAN can give a metal moments that are too large, or that the real one lacks, and can choose the wrong order."], "caution": "Some of these results are doubtful; see the notes after them.", "values": {"mean_linear_expansion_at_300_K_1e-6_per_K": null}, "structure": {"cell": {"a": 2.745, "c": 2.6}, "sites": [["Cr", "1a", 0, 0, 0], ["N", "1d", "1/3", "2/3", 0.5]], "relaxed_in": "r²SCAN", "starting_structure": "a calculated one from the Alexandria database"}, "ground_state": {"method": "r²SCAN", "program": "our DFT code", "energy_above_hull_meV_per_atom": 333, "magnetic_order": "antiferromagnetic"}, "notes_on_the_results": {"notes": ["No expansion was calculated, since the quasi-harmonic approximation needs every phonon to be real.", "The imaginary modes weren't calculated again with more k-points, although too few can make one where the bands are steep.", "There are imaginary modes at 1 of the 10 wavevectors that were calculated. The lowest calculated mode is 168i cm⁻¹ at q = (1/4, 1/4, 0). It has 87% of its kinetic energy on Cr and 13% on N, and moves the atoms mostly along c. Cr moves furthest. So in r²SCAN the crystal would distort at 0 K, but that functional can invent such a mode in a magnetic metal. In our test it gave a stable ferromagnet (hcp Co) a mode of about 250i cm⁻¹ in two codes, where PBEsol has a real one at 266 cm⁻¹.", "The remaining notes are on the crystal's structure and ground state.", "The crystal lies 333 meV per atom above another structure of this formula, a measured one (COD 9016422) in space group Fm-3m.", "In its magnetic order, a distortion strains the crystal by up to 0.8% and shifts atoms by up to 0.05 Å, which is averaged out in the structure that is given."]}, "run_times": {"this_property": ["Our DFT code, r²SCAN single point, 46 runs (spin-polarised): from 15 s (8 atoms, 2,048 k-points) to 4.3 min (16 atoms, 1,024 k-points) on 16 vCPUs, summing to 55 min.", "phonopy, phonon spectrum and thermal properties from given force constants (4 atoms): 1 s on 4 vCPUs (AMD EPYC).", "phonopy, phonon density of states from given force constants (4 atoms): 2 s on 4 vCPUs (AMD EPYC).", "Together these used 15 vCPU-hours."]}}